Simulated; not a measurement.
{"formula": "Ti3V3Pt2", "space_group": "R32", "property": "Bader charges", "method": {"name": "r²SCAN, with Bader's analysis of the density", "program": "our DFT code", "known_error": "In our tests on over 100 crystals, our DFT code's and VASP's mean charges of an element differed by 0.01 e in the median, and by about 0.3 e at most, in perchlorates, where our DFT code's match a calculation with all the electrons."}, "notes": ["A Bader charge is not an oxidation state: in a salt it's usually smaller, and in an alloy it also counts how the atoms share the space.", "Our own script averages the atoms' charges, and gives any maximum of the density on a bond between two like atoms of a non-metal or metalloid to those atoms.", "Electrons between the atoms, as in an electride, count as an atom's unless the density has a maximum there.", "The values leave out spin–orbit coupling."], "caution": "The crystal's structure or ground state is in some doubt; see the notes after the results.", "structure": {"cell": {"a": 6.936, "c": 8.501}, "sites": [["Ti", "9d", 0.2516, 0, 0], ["V", "9e", 0.752, 0, 0.5], ["Pt", "6c", 0, 0, 0.25]], "relaxed_in": "r²SCAN", "starting_structure": "a calculated one from the Open Quantum Materials Database"}, "values": {"mean_charges_e": {"Ti": 1.16, "V": 0.53, "Pt": -2.53}, "mean_basin_volumes_Å3": {"Ti": 10.4, "V": 12.4, "Pt": 24.9}}, "ground_state": {"method": "r²SCAN", "program": "our DFT code", "energy_above_hull_meV_per_atom": 0, "magnetic_order": "antiferromagnetic"}, "notes_on_the_results": {"notes": ["The remaining notes are on the crystal's structure and ground state.", "Only some starts reach its moments, and DFT often gives such a metal moments that the real one lacks, so this one's may not be real.", "In its magnetic order, a distortion strains the crystal by up to 0.4%, which is averaged out in the structure that is given."]}, "run_times": {"this_property": ["Our DFT code, r²SCAN single point with Bader charges (16 atoms, 432 k-points, spin-polarised): 2.7 min on 16 vCPUs (AMD EPYC)."]}}